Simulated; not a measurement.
{"formula": "Ga7Al5", "space_group": "C2/m", "property": "plasma frequency and Fermi velocity", "method": {"name": "r²SCAN", "program": "The DFT code and BoltzTraP2 26.3.1", "known_error": "In our tests on 28 metals, its plasma frequencies missed the measured ones by 13% in the median and were mostly too high, most of all in the magnets Fe and FeSn, at 1.7 and 2.6 times the measured."}, "notes": ["BoltzTraP2 interpolated the bands from 16212 irreducible k-points. The sums over the Fermi surface are at 300 K, without spin–orbit coupling. The plasma frequency is Drude's, unscreened. All electrons are taken to have one mean free path λ, which isn't calculated. Correlations that make electrons heavier are left out."], "structure": {"cell": {"a": 14.628, "b": 2.92, "c": 10.545, "beta": 116.11}, "sites": [["Ga", "2a", 0, 0, 0], ["Ga", "4i", 0.1405, 0, 0.7575], ["Ga", "4i", 0.167, 0, 0.5084], ["Ga", "4i", 0.4704, 0, 0.7487], ["Al", "2d", 0, 0.5, 0.5], ["Al", "4i", 0.1924, 0, 0.2513], ["Al", "4i", 0.3325, 0, 0.9955]], "relaxed_in": "r²SCAN", "starting_structure": "a calculated one from the Alexandria database"}, "values": {"plasma_frequency_eV": 10.18, "rms_fermi_velocity_1e5_m_per_s": 13.3, "resistivity_times_mean_free_path_1e-16_ohm_m2": 6.69, "lowest_plasma_frequency_eV": 9.88, "highest_plasma_frequency_eV": 10.7, "resistivity_times_mean_free_path_along_best_axis_1e-16_ohm_m2": 6.17, "resistivity_times_mean_free_path_along_worst_axis_1e-16_ohm_m2": 7.05}, "ground_state": {"method": "r²SCAN", "program": "dft", "energy_above_hull_meV_per_atom": 113, "magnetic_order": "none"}, "notes_on_the_results": {"notes": ["The plasma frequency is 10.70 eV at 5° from [101], 9.95 along b and 9.88 at 15° from [10−1], with a root mean square of 10.18. On their own k-mesh, these sums have 0.38 states per eV and atom at the Fermi level.", "The resistivity times λ is 6.17 × 10⁻¹⁶ Ω m² at 16° from the normal to the bc plane, 6.92 along b and 7.05 at 16° from c, with a harmonic mean of 6.69."]}, "run_times": {"this_property": ["r²SCAN single point with band energies, 23 runs (12 atoms, 216 k-points): from 10 s (bands at 111 k-points) to 39 s (bands at 1,802 k-points) on 16 vCPUs (AMD EPYC), summing to 10 min.", "BoltzTraP2, band interpolation and Boltzmann transport, 4 runs (12 atoms, 11 bands): from 28 s (736 irreducible k-points) to 51 s (2,166 irreducible k-points) on 4 vCPUs (AMD EPYC), summing to 2.4 min.", "BoltzTraP2, band interpolation and Boltzmann transport, 2 runs (12 atoms, 11 bands): 2.1 min (5,994 irreducible k-points) and 17 min (16,212 irreducible k-points) on 32 vCPUs.", "Together these used 13 vCPU-hours."]}}